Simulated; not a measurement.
{"material": "amorphous Ga₂O₃", "defect": "F in place of O", "method": "These results are calculated by density functional theory, in the hybrid HSE06 unless a key names another functional. The film is modelled by 6 periodic cells, with no surface, which were chosen from 8 for a low energy and a wide gap. First the learned potential PET-MAD-S 1.6 quenched them from the melt at about 50 K/ps, with springs to keep hot anions from pairing. r²SCAN then aged each by keeping whichever of over 100 local disturbances lowered it, and r²SCAN+rVV10 relaxed it to zero stress. Plain r²SCAN then relaxed its atoms once more. Each site is a random O atom of a cell. The film only relaxes about the defect, and isn't melted or annealed with it, so an impurity that was there during growth may be bonded otherwise. Our plane-wave PAW DFT code relaxed each charge at fixed volume and spin, first in r²SCAN (500 eV) from distorted starts and from the neighbouring charges' structures, and then in HSE06 (450 eV) from the best of those, at the k-point (¼, ¼, ¼), with Γ too for the band edges. Spin–orbit coupling and zero-point motion are left out. Charged cells have Kumagai and Oba's correction, and vertical levels that of Gake et al., both in our own code, with the film's dielectric constants from perturbation theory in r²SCAN, at Γ in one to three of its cells.", "known_error": "In our tests, mostly on vacancies, H and main-group guests in oxides and nitrides, a site's thermodynamic level in HSE06 moved by 0.05 eV in VASP at the same structures (root mean square), by 0.2 in a cell four times as large, and by 0.2 with 60% more starts, which moved a mean of six sites by 0.1. Most hardly moved, and a few by 1 eV or more. Those starts moved HSE06's vertical levels by 0.4 eV, and formation energies in both HSE06 and r²SCAN by 0.2, apart from two sites in Si₃N₄. Where we compared them, HSE06's gaps of such cells lay from about 1.5 eV under measured ones (SiO₂ and AlN) to about 1 over (Nb₂O₅), so whether a level near an edge is in a real film's gap isn't settled.", "check_against_measurements": "In HSE06, eleven vertical levels in amorphous oxides were 0.9 eV from measured absorption, photoemission and detrapping energies (root mean square), which misses our bar of 0.6, though an absorption also has the attraction that these leave out. The error in a change was 1.2 eV, against 2.1 for predicting none. HSE06's thermodynamic levels in two silicate glasses failed against redox potentials in melts: under 80% of pairs were in order, and changes were worse than predicting none. A melt compensates each charge and these cells don't, and the errors follow the defect's charge, by about 1 eV for each unit.", "definitions": "A level is the Fermi level at which two relaxed charges are equal in energy, whatever barrier lies between them. A vertical level keeps the atoms of its first charge, and has no attraction between electron and hole. Each method's edges are its own highest filled and lowest empty levels of the same cell with nothing added. They can be tail states, and they and the film's own traps can lie on the miscoordinated atoms that a fast quench leaves. U is the level at which a charge gains an electron less that at which it loses one. It is given only at sites where every carrier is on or beside the defect, so its mean needn't be the difference of the mean levels. A carrier counts as spread if under about half of it lies in a sphere of 15 atoms' volume. So small a cell can't hold a shallow, hydrogen-like state. A state with no unpaired electron is spin-restricted. Each method has its own state of each charge, which is the lowest that it found, except that one with a spread carrier has to be 0.7 eV lower to count, and one with a carrier trapped elsewhere 0.5 eV. Charges that weren't tried can be lower, as the film itself can trap further carriers. A bond is any contact within 0.45 Å of the covalent radii's sum that no third atom bridges at over 80°. Formation energies have the Fermi level at the method's own valence edge, and exchange atoms with F₂ molecules and O₂ molecules. They leave out what the glass itself gained, where undoing the defect shows a gain. An atom's spin or share is that in its Voronoi cell.", "charges_tried": ["+1", "0", "−1"], "site": "5 of 6", "place_angstrom": [9.24, 1.18, 7.84], "bonds_of_the_O_that_was_there_in_r2scan": "Ga at 1.83, Ga at 1.84, Ga at 1.91 Å", "the_host_cells_atoms_by_number_of_bonds_in_r2scan": {"Ga": {"4": 17, "5": 22, "6": 3}, "O": {"2": 1, "3": 54, "4": 8}}, "structure_before_relaxing_made_from_the_r2scan_host": {"lattice_angstrom": [[10.882, 0.037, -0.084], [0.038, 10.499, -0.013], [-0.081, -0.012, 10.532]], "positions_angstrom": {"Ga1": [6.39, 2.27, 8.42], "Ga2": [7.03, 3.82, 4.78], "Ga3": [2.25, 4.35, 4.91], "Ga4": [0.13, 8.71, 8.74], "Ga5": [3.5, 2.39, 10.21], "Ga6": [4.71, 9.32, 2.86], "Ga7": [4.74, 5.57, 3.38], "Ga8": [6.81, 8.85, 5.44], "Ga9": [7.49, 9.39, 2.06], "Ga10": [9.65, 9.71, 4.56], "Ga11": [5.75, 0.45, 0.28], "Ga12": [3.3, 2.16, 6.96], "Ga13": [8.71, 1.4, 6.09], "Ga14": [9.72, 4.22, 1.78], "Ga15": [6.18, 3.78, 1.15], "Ga16": [8.01, 6.52, 3.33], "Ga17": [10.08, 4.19, 5.67], "Ga18": [5.25, 7.58, 8.38], "Ga19": [0.63, 6.13, 3.08], "Ga20": [3.73, 9.44, 6.24], "Ga21": [4.33, 2.37, 3.46], "Ga22": [3.18, 7.29, 1.44], "Ga23": [5.77, 1.2, 5.47], "Ga24": [9.52, 2.74, 8.77], "Ga25": [3.07, 5.84, 9.56], "Ga26": [6.02, 7.25, 0.77], "Ga27": [4.87, 4.76, 6.8], "Ga28": [2.9, 10.19, 8.76], "Ga29": [0.58, 1.2, -0.06], "Ga30": [8.49, 0.08, 9.2], "Ga31": [8.65, 1.69, 1.49], "Ga32": [2.4, 0.4, 1.94], "Ga33": [0.32, 1.85, 3.88], "Ga34": [8.45, 7.88, 9.49], "Ga35": [7.88, 5.08, 9.71], "Ga36": [0.38, 5.89, -0.16], "Ga37": [10.35, 8.97, 1.28], "Ga38": [7.83, 6.4, 6.58], "Ga39": [0.29, 7.05, 6.09], "Ga40": [1.63, 9.01, 3.83], "Ga41": [1.24, 3.59, 8.26], "Ga42": [2.48, 4.13, 1.76], "O43": [3.3, 8.77, 4.62], "O44": [4.2, 0.75, 2.54], "O45": [6.68, 0.57, 9.2], "O46": [1.09, 10.23, 9.18], "O47": [3.31, 4.25, 0.1], "O48": [1.93, 6.86, 0.17], "O49": [5.47, 10.03, 6.07], "O50": [6.59, 7.87, 9.62], "O51": [7.78, 3.4, 8.97], "O52": [6.71, 4.86, 6.34], "O53": [6.95, 1.89, 6.66], "O54": [4.81, 3.92, 2.36], "O55": [4.06, 1.87, 5.28], "O56": [8.02, 7.46, 4.92], "O57": [10.19, 2.4, 2.28], "O58": [9.59, 5.05, 0.06], "O59": [0.23, 2.86, 9.76], "O60": [0.67, 10.34, 1.18], "O61": [6.36, 7.61, 6.83], "O62": [7.96, 3.42, 1.56], "O63": [9.43, 1.32, -0.16], "O64": [10.18, 0.94, 4.99], "O65": [4.86, 3.08, 7.71], "O66": [0.5, 3.53, 4.64], "O67": [2.97, 9.03, 2.12], "O68": [3.84, 8.72, 7.99], "O69": [7.64, 7.46, 1.82], "O70": [0.21, 8.63, 5.06], "O71": [11.5, 7.93, 2.47], "O72": [10.33, 7.66, 10.18], "O73": [4.34, 5.92, 8.11], "O74": [3.88, 0.43, 10.1], "O75": [8.68, 3.15, 5.12], "O76": [9.2, 9.07, 8.25], "O77": [1.01, 7.71, 7.57], "O78": [4.12, 4.98, 5.07], "O79": [0.69, 4.83, 1.65], "O80": [2.37, 3.75, 6.66], "O81": [6.21, 2.33, 4.04], "O82": [9.22, -0.9, 2.78], "O83": [6.7, 5.23, 3.6], "O84": [2.81, 5.82, 2.65], "O85": [6.5, 5.37, 0.25], "O86": [10.45, 3.56, 7.34], "O87": [1.27, 6.02, 4.84], "O88": [5.7, 9.27, 1.15], "O89": [4.94, 7.18, 2.47], "O90": [2.6, 3.2, 3.38], "O91": [2.5, 2.25, 8.68], "O92": [1.51, 0.41, 3.61], "O93": [8.66, 9.34, 0.27], "O94": [6.35, 9.35, 3.68], "O95": [9.68, 5.94, 6.08], "O96": [2.8, 0.35, 7.02], "O97": [7.14, 0.73, 1.64], "O98": [4.34, 7.11, -0.1], "O99": [8.36, 6.29, 8.43], "O100": [9.62, 5.59, 3.08], "O101": [5.41, 2.44, 10.53], "O102": [2.17, 1.97, 0.94], "O103": [1.34, 5.28, 8.9], "O104": [8.18, 10.11, 5.59], "F105": [9.24, 1.18, 7.84]}}, "gap_in_hse06_ev": 3.75, "gap_in_r2scan_ev": 2.52, "levels": [{"charges": "+1/0", "above_valence_edge_in_hse06_ev": null, "below_conduction_edge_in_hse06_ev": null, "notes_on_hse06": ["Here there is no value, as a carrier is spread over the cell at charge 0."]}, {"charges": "0/−1", "above_valence_edge_in_hse06_ev": null, "below_conduction_edge_in_hse06_ev": null, "notes_on_hse06": ["Here there is no value, as a carrier is spread over the cell at charge 0."]}, {"charges": "+1/−1", "above_valence_edge_in_hse06_ev": 4.28, "below_conduction_edge_in_hse06_ev": -0.52, "above_valence_edge_in_r2scan_ev": 3.31, "notes_on_hse06": ["Here it lies above the conduction edge, so charge −1 is at best metastable."]}], "states_in_hse06": [{"charge": "+1", "unpaired_electrons": 0, "lowest_of_the_charges_tried_at_fermi_levels": "throughout the gap", "formation_energy_in_hse06_ev": -3.5, "formation_energy_in_r2scan_ev": -2.61, "correction_included_in_hse06_ev": 0.16, "bonds_of_the_added_F": "Ga at 1.94, Ga at 1.96, Ga at 2.22 Å", "unpaired_electrons_tried_in_either_method": [0], "starts": {"HSE06": 1, "r²SCAN": 6}, "largest_force_ev_per_angstrom": 0.01, "relaxed_positions_of_atoms_that_moved_over_0.15_angstrom": {"Ga13": [8.66, 1.42, 5.95], "Ga30": [8.4, 0.0, 9.41]}}, {"charge": "0", "unpaired_electrons": 1, "carriers": "some spread over the cell", "bonds_of_the_added_F": "Ga at 1.94, Ga at 1.97, Ga at 2.21 Å", "atoms_with_most_spin": [{"atom": "Ga38", "spin": 0.02, "from_the_added_atom_angstrom": 5.5, "bonds": "O at 1.92, O at 1.92, O at 1.93, O at 1.98, O at 1.98 Å"}], "unpaired_electrons_tried_in_either_method": [1], "starts": {"HSE06": 3, "r²SCAN": 12}, "largest_force_ev_per_angstrom": 0.012, "relaxed_positions_of_atoms_that_moved_over_0.15_angstrom": {"Ga30": [8.4, 0.0, 9.41]}}, {"charge": "−1", "unpaired_electrons": 0, "carriers": "on or beside the defect", "formation_energy_in_hse06_ev": 5.06, "formation_energy_in_r2scan_ev": 4.01, "correction_included_in_hse06_ev": 0.08, "bonds_of_the_added_F": "Ga at 1.96, Ga at 2.09, Ga at 2.21 Å", "shortest_new_or_shortened_unbridged_contacts_between_the_films_cations": ["Ga24–Ga35 at 2.52 Å"], "other_minima": [{"uncorrected_energy_over_this_in_hse06_ev": 0.7, "unpaired_electrons": 2, "carriers": "some away from the defect"}], "unpaired_electrons_tried_in_either_method": [0, 2], "starts": {"HSE06": 2, "r²SCAN": 18}, "largest_force_ev_per_angstrom": 0.027, "relaxed_positions_of_atoms_that_moved_over_0.15_angstrom": {"Ga8": [6.89, 8.99, 5.51], "Ga10": [9.78, 9.79, 4.55], "Ga11": [5.62, 0.5, 0.5], "Ga12": [3.11, 2.06, 6.8], "Ga13": [8.8, 1.49, 6.02], "Ga23": [5.66, 1.47, 5.8], "Ga24": [9.37, 3.0, 8.84], "Ga27": [5.19, 4.61, 7.11], "Ga30": [8.38, 0.01, 9.44], "Ga33": [0.43, 1.94, 3.81], "Ga35": [7.82, 4.86, 9.53], "O44": [4.25, 0.75, 2.39], "O45": [6.67, 0.67, 9.35], "O49": [5.57, 10.18, 6.2], "O51": [6.29, 4.11, 8.69], "O52": [6.8, 4.94, 6.21], "O53": [7.19, 1.9, 6.81], "O55": [3.87, 1.58, 5.13], "O64": [10.31, 1.04, 4.99], "O65": [4.88, 2.67, 7.25], "O66": [0.51, 3.66, 4.51], "O80": [2.2, 3.64, 6.56], "O81": [6.1, 2.41, 4.25], "O85": [6.68, 5.42, 0.4], "O86": [10.4, 3.42, 7.23], "O101": [5.3, 2.41, 10.68], "O104": [8.33, 10.18, 5.61], "F105": [9.39, 1.16, 7.85]}}]}